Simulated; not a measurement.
{"formula": "LaPtSn2", "space_group": "Cmcm", "property": "orbital make-up of the electronic states", "method": {"name": "r²SCAN, with Löwdin's projections of the states", "program": "our DFT code", "known_error": "In our tests on 61 crystals, our DFT code and VASP agreed within 0.05 eV on a centre and 1 point on a share nine times in ten, but another choice of orbitals often changes a share by 10 to 60% of itself, and typically moves a centre by 0.1 eV, or by 0.3 for an early metal's d and 0.7 for a metal's p."}, "notes": ["Our DFT code projects the states on free atoms' orbitals, made orthogonal by Löwdin's method, and our own script averages over energy, so counts and shares are approximate.", "A shell's centre is the mean energy of the middle 80% of its filled states, over all its element's atoms, and its marks are the means around their 10% and 90% points. Its count includes its share of the bonds, so a formally empty shell has one too.", "Energies are from the Fermi level, and states are counted down to −12 eV, or −17 for La 5d, Sn 5s and Sn 5p. A shell may have gaps between its marks, so its centre is a mean and needn't be a level. Weight in a distant band can pull a mark far out, and the centre too.", "Densities of states are of both spins, and are converged to about 5%, except beside narrow peaks and in dips. Those at the Fermi level are averaged over about 0.1 eV, so beside a steep edge they take in its tail.", "The rest of the states lies in shells that aren't named, such as most elements' outer s, or in no orbital, as between the atoms. Most metals' empty p shells aren't projected on, so their neighbours' counts and shares take in part of that weight.", "The d shell of La is wide enough to take in part of the neighbours' states, so its weight in the filled states and at the Fermi level can be too high.", "The f shell of La is empty in the free atom, so its count is mixed in from other states, and its weight in the filled states and at the Fermi level depends much on the projection.", "These states are calculated without spin–orbit coupling, which would split Pt 5d and Sn 5p."], "values": {"filled_shells": {"La 5d": {"electrons_per_atom": 2.2, "centre_eV": -2.53, "lower_mark_eV": -7.4, "upper_mark_eV": -0.4}, "La 4f": {"electrons_per_atom": 0.2, "centre_eV": -1.77, "lower_mark_eV": -5.0, "upper_mark_eV": -0.2}, "Pt 5d": {"electrons_per_atom": 9.0, "centre_eV": -3.76, "lower_mark_eV": -5.1, "upper_mark_eV": -2.2}, "Sn 5s": {"electrons_per_atom": 1.4, "centre_eV": -7.72, "lower_mark_eV": -9.8, "upper_mark_eV": -2.8}, "Sn 5p": {"electrons_per_atom": 2.7, "centre_eV": -3.07, "lower_mark_eV": -6.5, "upper_mark_eV": -0.8}}, "states_at_the_fermi_level_per_eV_per_atom": 0.38, "mean_states_per_eV_per_atom_in_ranges_from_the_fermi_level": {"−1.5 to 0 eV": 0.51, "−0.3 to 0 eV": 0.39, "0 to 0.3 eV": 0.33, "0 to 1.5 eV": 0.54}, "shares_at_the_fermi_level_percent": {"La 5d": 36, "Sn 5p": 34, "Pt 5d": 12, "La 4f": 6, "Sn 5s": 5, "the rest": 7}, "states_at_the_fermi_level_per_eV_per_atom_of_its_element": {"La 5d": 0.55, "La 4f": 0.097, "Pt 5d": 0.18, "Sn 5s": 0.038, "Sn 5p": 0.26}}, "structure": {"cell": {"a": 4.688, "b": 17.806, "c": 9.528}, "sites": [["La", "4a", 0, 0, 0], ["La", "4c", 0, 0.2031, 0.25], ["Pt", "8f", 0, 0.3509, 0.5045], ["Sn", "4c", 0, 0.4161, 0.25], ["Sn", "4c", 0, 0.5741, 0.25], ["Sn", "8f", 0, 0.1982, 0.5927]], "relaxed_in": "r²SCAN", "starting_structure": "a calculated one from the Alexandria database"}, "ground_state": {"method": "r²SCAN", "program": "our DFT code", "energy_above_hull_meV_per_atom": 0, "magnetic_order": "none"}, "notes_on_the_results": {"notes": ["Within 1.5 eV of the Fermi level the density of states, per eV and atom and averaged over about 0.1 eV, is highest (1.81) at the upper end of that range. Within 1.5 eV of the Fermi level it is lowest (0.28) at +0.45 eV."]}, "run_times": {"this_property": ["Our DFT code, r²SCAN single point with density of states (16 atoms, 256 k-points, 1,575-point k-mesh for the density of states): 71 s on 16 vCPUs (AMD EPYC)."]}}